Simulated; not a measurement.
{"material": "BiSc₀.₇₅Y₀.₂₅O₃/KTaO₃ on NdScO₃(001)", "family": "junctions of perovskite oxides", "design": {"substrate": "NdScO3", "face": "001", "first": "BiSc0.75Y0.25O3", "second": "KTaO3"}, "junction": "BiSc₀.₇₅Y₀.₂₅O₃/KTaO₃ on NdScO₃(001)", "structure": "perovskite", "substrate": "NdScO₃", "face": "(001)", "method": {"program": "dft", "version": "0.2.0 for most permittivities and relaxations of superlattices", "settings": "PAW at 520 eV. Each layer is relaxed in r²SCAN as a strained bulk crystal. Its band edges are those of a dielectric-dependent hybrid, which is PBE0 with its share of exact exchange set once to the inverse of the layer's electronic permittivity in r²SCAN. r²SCAN adds the shifts from a finer k-mesh and from spin–orbit coupling. The potentials at the atoms of an r²SCAN superlattice line up the two layers, whose middles are held while the interfaces relax, and the barriers are the mean of its two interfaces'."}, "check_against_measurements": {"summary": "The barrier for holes was compared with five measured junctions (Schafranek et al., 2011; Treske et al., 2015; Baniecki et al., 2017; Kim et al., 2019; Hoffmann et al., 2026), which are too few for a verdict. Two of the five are photoemission values that their authors think 0.3 and 0.4 eV too small, and two more junctions were left out since laboratories disagree. Its mean error was 0.58 eV in a value, more than the measured values' mean size of 0.34 eV, and 0.43 eV in a change between two junctions, which beats predicting no change (0.73 eV) only through one of the five. Two barriers calculated as 1.1 eV were measured as 0.16 and 0.30 eV, and one calculated as −0.54 eV as 0.15 eV. HSE06, which hadn't been chosen beforehand, did better on the same five, with 0.37 eV in a value and 0.16 eV in a change. The barrier for electrons did worse than predicting no change, with a mean error of 1.2 eV on six junctions, whose values were derived from valence offsets and gaps, or from tunnelling fits that their authors call underestimates (Kim et al., 2017 and 2019; Cho et al., 2021). Alloys and the gaps are unchecked.", "properties": {"barrier for holes": {"bar": "missed, with too few cases, an error in a change of 0.43 eV, against a bar of 0.35 and 0.73 for predicting no change, and an error in a value of 0.58 eV, against a bar of 0.17", "least_change_taken_as_resolved": "0.75 eV"}}, "failed": {"barrier for electrons": "an error in a change of 0.83 eV, against a bar of 0.13 and 0.27 for predicting no change"}}, "warnings": "An alloy is one small ordered cell, the interfaces are undoped, and the atoms don't vibrate. Whether a layer could be grown, or would relax its strain, separate or take another structure, is untested. Each bulk layer keeps a centre of inversion, so a ferroelectric is calculated unpolarised. The superlattice's free planes can polarise. In five junctions with a titanate, barring their moves in the plane changed the r²SCAN line-up by up to 0.05 eV. Relaxed in the DFT code's r²SCAN, eleven alloys' lattice constants lay from 0.1% below to 0.8% above the interpolated ones, so an alloy's strains can be out by that much. Two B cations in equal amounts are in rock-salt order, whose gap may be far from a random alloy's. The layers share an AO plane at one interface and a BO₂ plane at the other, and the barriers are the mean of the two. Those planes leave no charge even where the cations' valences differ, so any electron gas is left out.", "definitions": "The barrier for electrons is the second layer's conduction edge less the first's, and that for holes is the first's valence edge less the second's. Of the four methods, the last is the result, and the only one that the check against measurements speaks of. The substrate only sets the lattice in the plane. Strain is positive under tension, against a lattice that in an alloy is interpolated linearly between calculated ones.", "barriers_from_the_first_layer_into_the_second_eV": {"r²SCAN": {"electrons": -1.088, "holes": 0.384}, "HSE06": {"electrons": -1.023, "holes": 0.635}, "dielectric-dependent hybrid": {"electrons": -0.92, "holes": 0.717}, "that hybrid with spin–orbit coupling": {"electrons": -0.561, "holes": 0.693}}, "calculated_alignment": "staggered (type II)", "layers": [{"material": "BiSc₀.₇₅Y₀.₂₅O₃", "is_an_ordered_model_of_an_alloy": true, "strains_along_the_cell_vectors_in_the_plane_percent": [-1.44, -1.44], "principal_strains_in_the_plane_percent": [-1.44, -1.44], "strain_along_the_growth_percent": 1.33, "mean_bonds_A": {"Sc–O": 2.123, "Y–O": 2.236}, "mean_B_O_B_angles_degrees": {"in the plane": 140.7, "across the plane": 141.8}, "electronic_permittivity_r2scan": 5.85, "share_of_exact_exchange": 0.171, "orbitals_of_the_edges_r2scan": {"valence": {"O 2p": 0.743, "Sc 3d": 0.026, "Bi 6s": 0.203, "Bi 6p": 0.016}, "conduction": {"O 2s": 0.134, "O 2p": 0.121, "Sc 4s": 0.009, "Sc 3d": 0.163, "Y 5s": 0.009, "Y 4d": 0.042, "Bi 6p": 0.515}}, "gap_eV": {"r²SCAN": 3.279, "HSE06": 3.912, "dielectric-dependent hybrid": 4.062, "that hybrid with spin–orbit coupling": 3.585}, "structure_before_relaxing_A": {"symbols": ["O", "O", "O", "O", "O", "O", "O", "O", "O", "O", "O", "O", "Sc", "Sc", "Sc", "Y", "Bi", "Bi", "Bi", "Bi"], "cell": [[5.683, 0.0, 0.0], [0.0, 5.683, 0.0], [0.0, 0.0, 8.225246]], "positions": [[1.278675, 1.562825, -0.20564], [4.120175, 1.278675, 0.20564], [1.562825, 4.404325, -0.20564], [4.404325, 4.120175, 0.20564], [0.284138, 0.0, 2.056312], [2.557362, 2.8415, 2.056312], [1.278675, 1.562825, 4.318263], [4.120175, 1.278675, 3.906983], [1.562825, 4.404325, 4.318263], [4.404325, 4.120175, 3.906983], [-0.284138, 0.0, 6.168935], [3.125638, 2.8415, 6.168935], [0.0, 0.0, 0.0], [2.8415, 2.8415, 0.0], [0.0, 0.0, 4.112623], [2.8415, 2.8415, 4.112623], [2.8415, 0.0, 2.056312], [0.0, 2.8415, 2.056312], [2.8415, 0.0, 6.168935], [0.0, 2.8415, 6.168935]]}, "structure_after_relaxing_A": {"symbols": ["O", "O", "O", "O", "O", "O", "O", "O", "O", "O", "O", "O", "Sc", "Sc", "Sc", "Y", "Bi", "Bi", "Bi", "Bi"], "cell": [[5.683, 0.0, 0.0], [-0.0, 5.683, 0.0], [-0.003374, -0.007355, 8.262216]], "positions": [[1.071246, 1.729536, 7.786799], [3.898894, 1.080875, 0.449575], [1.780732, 4.594771, 7.812641], [4.60838, 3.946109, 0.475417], [0.681739, 0.195971, 2.047708], [2.144201, 3.013475, 1.984448], [0.940686, 1.763514, 4.626556], [3.931697, 1.002244, 3.570162], [1.747929, 4.673401, 4.692054], [4.73894, 3.912131, 3.635659], [4.997886, -0.203326, 6.214508], [3.535425, 2.66217, 6.277767], [-0.0, 0.0, -0.0], [2.8415, 2.8415, -0.0], [-0.001687, -0.003677, 4.131108], [2.839813, 2.837823, 4.131108], [2.903694, -0.193894, 1.990319], [-0.049877, 2.624352, 2.032789], [2.775932, 0.186539, 6.271896], [0.046503, 3.051293, 6.229427]]}}, {"material": "KTaO₃", "is_an_ordered_model_of_an_alloy": false, "strains_along_the_cell_vectors_in_the_plane_percent": [0.71, 0.71], "principal_strains_in_the_plane_percent": [0.71, 0.71], "strain_along_the_growth_percent": -0.25, "mean_bonds_A": {"Ta–O": 2.003}, "mean_B_O_B_angles_degrees": {"in the plane": 180.0, "across the plane": 180.0}, "electronic_permittivity_r2scan": 4.93, "share_of_exact_exchange": 0.203, "orbitals_of_the_edges_r2scan": {"valence": {"O 2p": 1.0}, "conduction": {"Ta 5d": 1.0}}, "gap_eV": {"r²SCAN": 2.575, "HSE06": 3.524, "dielectric-dependent hybrid": 3.859, "that hybrid with spin–orbit coupling": 3.717}, "structure_before_relaxing_A": {"symbols": ["O", "O", "O", "O", "O", "O", "O", "O", "O", "O", "O", "O", "Ta", "Ta", "Ta", "Ta", "K", "K", "K", "K"], "cell": [[5.683, 0.0, 0.0], [0.0, 5.683, 0.0], [0.0, 0.0, 7.946252]], "positions": [[1.278675, 1.562825, -0.198666], [4.120175, 1.278675, 0.198666], [1.562825, 4.404325, -0.198666], [4.404325, 4.120175, 0.198666], [0.284136, 0.0, 1.986563], [2.557364, 2.8415, 1.986563], [1.278675, 1.562825, 4.171792], [4.120175, 1.278675, 3.77446], [1.562825, 4.404325, 4.171792], [4.404325, 4.120175, 3.77446], [-0.284136, 0.0, 5.959689], [3.125636, 2.8415, 5.959689], [0.0, 0.0, 0.0], [2.8415, 2.8415, 0.0], [0.0, 0.0, 3.973126], [2.8415, 2.8415, 3.973126], [2.8415, 0.0, 1.986563], [0.0, 2.8415, 1.986563], [2.8415, 0.0, 5.959689], [0.0, 2.8415, 5.959689]]}, "structure_after_relaxing_A": {"symbols": ["O", "O", "O", "O", "O", "O", "O", "O", "O", "O", "O", "O", "Ta", "Ta", "Ta", "Ta", "K", "K", "K", "K"], "cell": [[5.683, 0.0, 0.0], [0.0, 5.683, 0.0], [0.0, 0.0, 7.960002]], "positions": [[1.420887, 1.420616, 7.960367], [4.262387, 1.420884, -0.000365], [1.420613, 4.262116, 7.960367], [4.262113, 4.262384, -0.000365], [-6.5e-05, 0.000105, 1.990001], [2.841565, 2.841605, 1.990001], [1.420887, 1.420616, 3.979636], [4.262387, 1.420884, 3.980366], [1.420613, 4.262116, 3.979636], [4.262113, 4.262384, 3.980366], [5.683065, -0.000105, 5.970002], [2.841435, 2.841395, 5.970002], [0.0, 0.0, 0.0], [2.8415, 2.8415, 0.0], [-0.0, 0.0, 3.980001], [2.8415, 2.8415, 3.980001], [2.841745, -0.000433, 1.990001], [-0.000245, 2.841067, 1.990001], [2.841255, 0.000433, 5.970002], [0.000245, 2.841933, 5.970002]]}}], "superlattice": {"thicknesses_A": {"BiSc₀.₇₅Y₀.₂₅O₃": 22.7, "KTaO₃": 25.9}, "atoms_held": [1, 3, 6, 8, 11, 14, 17, 20, 23, 26, 29, 31, 34, 36, 39, 42, 45, 48, 51, 53, 56, 59, 63, 66, 70, 73, 76, 79, 82, 85, 89, 92, 95, 98, 102, 105, 108, 111, 115, 118], "structure_before_relaxing_A": {"symbols": ["O", "O", "O", "O", "O", "O", "O", "O", "O", "O", "O", "O", "O", "O", "O", "O", "O", "O", "O", "O", "O", "O", "O", "O", "O", "O", "O", "O", "O", "O", "O", "O", "O", "Sc", "Sc", "Sc", "Sc", "Sc", "Sc", "Sc", "Sc", "Y", "Y", "Y", "Bi", "Bi", "Bi", "Bi", "Bi", "Bi", "Bi", "Bi", "Bi", "Bi", "Bi", "O", "O", "O", "O", "O", "O", "O", "O", "O", "O", "O", "O", "O", "O", "O", "O", "O", "O", "O", "O", "O", "O", "O", "O", "O", "O", "O", "O", "O", "O", "O", "O", "O", "O", "O", "O", "O", "O", "O", "Ta", "Ta", "Ta", "Ta", "Ta", "Ta", "Ta", "Ta", "Ta", "Ta", "Ta", "Ta", "Ta", "K", "K", "K", "K", "K", "K", "K", "K", "K", "K", "K", "K", "K"], "cell": [[5.683, 0.0, 0.0], [-0.0, 5.683, 0.0], [-0.009278, -0.020226, 48.5911]], "positions": [[1.065342, 1.716665, 48.115684], [1.071246, 1.729536, 7.786799], [1.067872, 1.722181, 16.049015], [3.89552, 1.07352, 8.711791], [3.892146, 1.066165, 16.974007], [1.774828, 4.5819, 48.141526], [1.780732, 4.594771, 7.812641], [1.777358, 4.587416, 16.074857], [4.605006, 3.938754, 8.737633], [4.601632, 3.931399, 16.999849], [0.681739, 0.195971, 2.047708], [0.678365, 0.188616, 10.309924], [0.674991, 0.181261, 18.57214], [2.144201, 3.013475, 1.984448], [2.140827, 3.00612, 10.246664], [2.137453, 2.998765, 18.50888], [0.940686, 1.763514, 4.626556], [0.937312, 1.756159, 12.888772], [0.933938, 1.748804, 21.150988], [3.931697, 1.002244, 3.570162], [3.928323, 0.994889, 11.832378], [3.924949, 0.987534, 20.094594], [1.747929, 4.673401, 4.692054], [1.744555, 4.666046, 12.95427], [1.741181, 4.658691, 21.216486], [4.73894, 3.912131, 3.635659], [4.735566, 3.904776, 11.897875], [4.732192, 3.897421, 20.160091], [4.997886, 5.479674, 6.214508], [4.994512, 5.472319, 14.476724], [3.535425, 2.66217, 6.277767], [3.532051, 2.654815, 14.539983], [3.528677, 2.64746, 22.802199], [0.0, -0.0, 0.0], [5.679626, 5.675645, 8.262216], [5.676252, 5.66829, 16.524432], [2.838126, 2.834145, 8.262216], [2.834752, 2.82679, 16.524432], [5.681313, 5.679323, 4.131108], [5.677939, 5.671968, 12.393324], [5.674565, 5.664613, 20.65554], [2.839813, 2.837823, 4.131108], [2.836439, 2.830468, 12.393324], [2.833065, 2.823113, 20.65554], [2.903694, 5.489106, 1.990319], [2.90032, 5.481751, 10.252535], [2.896946, 5.474396, 18.514751], [5.633123, 2.624352, 2.032789], [5.629749, 2.616997, 10.295005], [5.626375, 2.609642, 18.557221], [2.775932, 0.186539, 6.271896], [2.772558, 0.179184, 14.534112], [0.046503, 3.051293, 6.229427], [0.043129, 3.043938, 14.491643], [0.039755, 3.036583, 22.753859], [1.411608, 1.40039, 24.711459], [1.411608, 1.40039, 32.671461], [1.411608, 1.40039, 40.631463], [4.253109, 1.400658, 24.710729], [4.253109, 1.400658, 32.670731], [4.253109, 1.400658, 40.630733], [4.253109, 1.400658, 48.590735], [1.411334, 4.24189, 24.711459], [1.411334, 4.24189, 32.671461], [1.411334, 4.24189, 40.631463], [4.252834, 4.242158, 24.710729], [4.252834, 4.242158, 32.670731], [4.252835, 4.242158, 40.630733], [4.252835, 4.242158, 48.590735], [5.673656, 5.662879, 26.701095], [5.673656, 5.662879, 34.661097], [5.673656, 5.662879, 42.621099], [2.832286, 2.821379, 26.701095], [2.832286, 2.821379, 34.661097], [2.832286, 2.821379, 42.621099], [1.411608, 1.40039, 28.69073], [1.411608, 1.40039, 36.650732], [1.411608, 1.40039, 44.610734], [4.253109, 1.400658, 28.69146], [4.253109, 1.400658, 36.651462], [4.253109, 1.400658, 44.611464], [1.411334, 4.24189, 28.69073], [1.411334, 4.24189, 36.650732], [1.411334, 4.24189, 44.610734], [4.252834, 4.242158, 28.69146], [4.252834, 4.242158, 36.651462], [4.252835, 4.242158, 44.611464], [5.673786, 5.662669, 22.721094], [5.673786, 5.662669, 30.681096], [5.673786, 5.662669, 38.641098], [5.673786, 5.662669, 46.6011], [2.832156, 2.821169, 30.681096], [2.832156, 2.821169, 38.641098], [2.832156, 2.821169, 46.6011], [5.673722, 5.662774, 24.711094], [5.673722, 5.662774, 32.671096], [5.673722, 5.662774, 40.631098], [2.832221, 2.821274, 24.711094], [2.832221, 2.821274, 32.671096], [2.832221, 2.821274, 40.631098], [2.8415, 2.8415, -0.0], [5.673722, 5.662774, 28.691095], [5.673722, 5.662774, 36.651097], [5.673722, 5.662774, 44.611099], [2.832221, 2.821274, 28.691095], [2.832221, 2.821274, 36.651097], [2.832221, 2.821274, 44.611099], [2.832466, 5.662341, 26.701095], [2.832466, 5.662341, 34.661097], [2.832466, 5.662341, 42.621099], [5.673477, 2.820841, 26.701095], [5.673477, 2.820841, 34.661097], [5.673477, 2.820841, 42.621099], [2.831976, 5.663207, 22.721094], [2.831976, 5.663207, 30.681096], [2.831976, 5.663207, 38.641098], [2.831976, 5.663207, 46.6011], [5.673966, 2.821707, 30.681096], [5.673966, 2.821707, 38.641098], [5.673966, 2.821707, 46.6011]]}, "structure_after_relaxing_A": {"symbols": ["O", "O", "O", "O", "O", "O", "O", "O", "O", "O", "O", "O", "O", "O", "O", "O", "O", "O", "O", "O", "O", "O", "O", "O", "O", "O", "O", "O", "O", "O", "O", "O", "O", "Sc", "Sc", "Sc", "Sc", "Sc", "Sc", "Sc", "Sc", "Y", "Y", "Y", "Bi", "Bi", "Bi", "Bi", "Bi", "Bi", "Bi", "Bi", "Bi", "Bi", "Bi", "O", "O", "O", "O", "O", "O", "O", "O", "O", "O", "O", "O", "O", "O", "O", "O", "O", "O", "O", "O", "O", "O", "O", "O", "O", "O", "O", "O", "O", "O", "O", "O", "O", "O", "O", "O", "O", "O", "O", "Ta", "Ta", "Ta", "Ta", "Ta", "Ta", "Ta", "Ta", "Ta", "Ta", "Ta", "Ta", "Ta", "K", "K", "K", "K", "K", "K", "K", "K", "K", "K", "K", "K", "K"], "cell": [[5.683, 0.0, 0.0], [0.0, 5.683, 0.0], [-0.009278, -0.020226, 48.5911]], "positions": [[1.216829, 1.65458, 48.497966], [1.071246, 1.729536, 7.786799], [1.048268, 1.741759, 16.052806], [3.89552, 1.07352, 8.711791], [3.880227, 1.057152, 16.92515], [1.70721, 4.462238, 48.525375], [1.780732, 4.594771, 7.812641], [1.764921, 4.588558, 16.072505], [4.605006, 3.938754, 8.737633], [4.523792, 4.003627, 17.015144], [0.624387, 0.215182, 2.119755], [0.678365, 0.188616, 10.309924], [0.660536, 0.228275, 18.512388], [2.271611, 2.976066, 2.01375], [2.140827, 3.00612, 10.246664], [2.221969, 2.940563, 18.483147], [0.936864, 1.780067, 4.590381], [0.937312, 1.756159, 12.888772], [0.911071, 1.815472, 20.757903], [4.020541, 1.063322, 3.49712], [3.928323, 0.994889, 11.832378], [3.974253, 0.923254, 20.013852], [1.783562, 4.695123, 4.685928], [1.744555, 4.666046, 12.95427], [1.599754, 4.457003, 21.05722], [4.762994, 3.889344, 3.71458], [4.735566, 3.904776, 11.897875], [4.759048, 3.878395, 20.381352], [4.996051, 5.486086, 6.229248], [4.994512, 5.472319, 14.476724], [3.546568, 2.656611, 6.293747], [3.532051, 2.654815, 14.539983], [2.67184, 2.733762, 22.832987], [0.025269, -0.055157, 0.004749], [5.679626, 5.675645, 8.262216], [5.660298, 5.656878, 16.488297], [2.838126, 2.834145, 8.262216], [2.869047, 2.833081, 16.506098], [5.671574, 5.659365, 4.154111], [5.677939, 5.671968, 12.393324], [5.729286, 5.675394, 20.595023], [2.862722, 2.837972, 4.151757], [2.836439, 2.830468, 12.393324], [2.951641, 2.740412, 20.595841], [2.850771, 5.494766, 1.926715], [2.90032, 5.481751, 10.252535], [2.942783, 5.44164, 18.41564], [5.62281, 2.515003, 2.099658], [5.629749, 2.616997, 10.295005], [5.777851, 2.510511, 18.626742], [2.772208, 0.185234, 6.294043], [2.772558, 0.179184, 14.534112], [0.042637, 3.053276, 6.210783], [0.043129, 3.043938, 14.491643], [0.430739, 3.217864, 22.4032], [1.36486, 1.401149, 24.770509], [1.411608, 1.40039, 32.671461], [1.40986, 1.387166, 40.622618], [4.220571, 1.424092, 24.790132], [4.253109, 1.400658, 32.670731], [4.251732, 1.386666, 40.634744], [3.960956, 1.228106, 49.03063], [1.349674, 4.245136, 24.675213], [1.411334, 4.24189, 32.671461], [1.416229, 4.222494, 40.620393], [4.194397, 4.255163, 24.769762], [4.252834, 4.242158, 32.670731], [4.244719, 4.22174, 40.632665], [4.382885, 3.981604, 49.024362], [5.6512, 5.638398, 26.732848], [5.673656, 5.662879, 34.661097], [5.690913, 5.643766, 42.605374], [2.76287, 2.830528, 26.740102], [2.832286, 2.821379, 34.661097], [2.806083, 2.808314, 42.620396], [1.389483, 1.390582, 28.716507], [1.411608, 1.40039, 36.650732], [1.408564, 1.395959, 44.641819], [4.237067, 1.395613, 28.699906], [4.253109, 1.400658, 36.651462], [4.250827, 1.402371, 44.566773], [1.398307, 4.234505, 28.727407], [1.411334, 4.24189, 36.650732], [1.420129, 4.222287, 44.640402], [4.227374, 4.229833, 28.713672], [4.252834, 4.242158, 36.651462], [4.234408, 4.229934, 44.561217], [5.536707, 5.623981, 22.77835], [5.657621, 5.658737, 30.692014], [5.673786, 5.662669, 38.641098], [5.559265, 5.632912, 46.551822], [2.822541, 2.81106, 30.694643], [2.832156, 2.821169, 38.641098], [2.957144, 2.804886, 46.636967], [5.721252, 5.742331, 24.718459], [5.673722, 5.662774, 32.671096], [5.672989, 5.735221, 40.645701], [2.921882, 2.8636, 24.785203], [2.832221, 2.821274, 32.671096], [2.828507, 2.891582, 40.610047], [2.735631, 2.828658, -0.033968], [5.663354, 5.746372, 28.699383], [5.673722, 5.662774, 36.651097], [5.661871, 5.744993, 44.644603], [2.819618, 2.905677, 28.72676], [2.832221, 2.821274, 36.651097], [2.835691, 2.898597, 44.563465], [2.823054, 5.697258, 26.746252], [2.832466, 5.662341, 34.661097], [2.826184, 5.700638, 42.609702], [5.684776, 2.86881, 26.735561], [5.673477, 2.820841, 34.661097], [5.673725, 2.860295, 42.610251], [2.898343, 5.738238, 22.812485], [2.824298, 5.685857, 30.69777], [2.831976, 5.663207, 38.641098], [2.82759, 5.712103, 46.542805], [5.664657, 2.84262, 30.697472], [5.673966, 2.821707, 38.641098], [5.651039, 2.870308, 46.552217]]}}, "run_times": ["r²SCAN relaxation of a strained layer in the DFT code, 4 runs (20 atoms): 31 to 154 s each on 16 vCPUs (Intel Xeon).", "r²SCAN bands and permittivity of a strained layer in the DFT code, 2 runs (20 atoms): 42 to 132 s each on 16 vCPUs (AMD EPYC, Intel Xeon).", "r²SCAN, HSE06, dielectric-dependent hybrid and spin–orbit levels of a strained layer in the DFT code, 2 runs (20 atoms): 84 to 276 s each on 16 vCPUs (AMD EPYC, Intel Xeon).", "r²SCAN relaxation of the superlattice (120 atoms): 443 s on 16 vCPUs (Intel Xeon)."]}